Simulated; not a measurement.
{"material": "amorphous SiO₂/largely crystalline HfO₂ with an oxide layer of 50% Ce and 50% Y", "family": "dipole layers between amorphous silica and largely crystalline hafnia", "design": {"dopant": "Y", "codopant": "Ce", "share": 50}, "added_cations_1e14_per_cm2": {"Ce": 3.63, "Y": 3.63}, "method": "Learned potentials made this structure. NEP89 quenched the two films, and PET-MAD relaxed them, and then, with every mass set to 25 u, melted the middle of the stack at 5000 K, held it at 3200 K for 4.5 ps, cooled it to 1400 K in 9 ps and then to 100 K, and relaxed it. r²SCAN at 500 eV (PAW, Γ point, dipole correction) then relaxed it for up to 12 steps, towards 0.12 eV/Å. Atoms tagged 0 stayed where the potentials put them, and those tagged 2 moved as one body. The undoped stacks' and crystalline oxides' values were calculated beforehand in the DFT code, with the same PAW files. A threshold shift is the vacuum step of a blank, which is the same stack with a layer of HfO₂, less this stack's.", "check_against_measurements": "This method missed its check: for six elements, differences between mean shifts were 0.32 V off, where 0.25 was allowed and predicting no change gives 0.44. That supports a large change's direction, and not its size. The other quantities are unchecked. No measured shift was compared for Ce. Measured with Y alone, in other stacks: −0.14 V for 0.1 nm of its oxide, and −0.22 V for 0.7 nm (Zheng et al., IEEE Transactions on Electron Devices, 2022).", "limits": "There is no silicon channel, gate metal or fixed charge, and the layer was put at the interface by hand. The potentials have no explicit long-range electrostatics. PET-MAD's energies favour large dipoles more than r²SCAN's do, so it probably exaggerates differences between layers. The slab's free faces can set its gap. The melt's height is fixed by an assumed volume for each oxide, which the added thickness mostly repeats.", "note": "This is one small glass. Its step scatters from glass to glass by 0.6 to 1.2 V, depending on the layer, so only the mean of many is a prediction. A state's shares are as the DFT code divides it among the atoms, and another division would give other shares.", "zero_of_the_shifts": "The blank only adds HfO₂ to HfO₂, which should shift nothing, yet its vacuum step lies 0.26 ± 0.05 V from that of the stack with no layer, for an unknown cause. So the zero of these shifts is unsure by about that much, and those from the blank were mostly more negative than the measured ones.", "threshold_shift_of_all_cells_V": {"mean": -0.413, "standard_error": 0.062, "cells": 125, "mean_from_the_stack_with_no_layer": -0.145}, "r2SCAN": {"vacuum_step_hafnia_less_silica_eV": -1.789, "slab_gap_eV": 1.02, "highest_filled_state_shares": {"O": 0.94, "Si": 0.02, "Hf": 0.01, "Y": 0.03, "Ce": 0.0}, "lowest_empty_state_shares": {"O": 0.05, "Si": 0.0, "Hf": 0.0, "Y": 0.0, "Ce": 0.95}, "threshold_shift_V": 0.905, "largest_force_left_eV_per_angstrom": 0.057, "dopants": {"Ce": {"effective_coordination_number": 5.55, "oxygen_bond_angstrom": 2.254, "share_of_its_oxygens_on_Si": 0.18, "share_of_its_oxygens_on_Hf": 0.77}, "Y": {"effective_coordination_number": 4.7, "oxygen_bond_angstrom": 2.23, "share_of_its_oxygens_on_Si": 0.44, "share_of_its_oxygens_on_Hf": 0.5}}, "Si_O_Si_bridges": 43, "oxygens_on_one_Si": 10, "O_O_bonds": 0}, "structure_from_the_learned_potentials": {"cell_angstrom": [10.5, 10.5, 29.0], "elements": "O Si O O O O Si O O O Si O O Si O O Si Si Si O O Si O O O Si Si O Si O O O Si O O Si Si O O Si O Si O Si O O O O Si Si O O Si O O Si O O Si O O O O O O O Si O O O Si O O O Hf O O O O O Hf O O Hf O O Hf O O O Hf O O O Hf O O O Hf O Hf O O O O O O O O O O O Hf O O Hf Hf Hf O O Hf O O Hf Hf Hf Hf Hf Hf Hf O O O Hf Hf Hf O O O O O O Hf O Y Ce O O O O O O O Y O O Y O Y O O O O Ce Ce Ce", "tags": "0100100010110011011101001011001101001001100010000001001000010111011011111122122211121122122121122121112221121222221121222221212221111111211112121111111111111111111111", "positions_angstrom": [[7.891, 5.193, 6.203], [9.184, 1.786, 10.38], [6.822, 0.282, 7.933], [1.609, 0.13, 7.883], [2.179, 1.138, 9.975], [0.536, 1.276, 5.762], [8.693, 3.921, 6.867], [8.406, 7.182, 7.904], [2.681, 9.517, 11.346], [0.491, 7.145, 7.797], [8.803, 4.696, 9.988], [7.738, 1.884, 9.73], [2.058, 3.404, 5.253], [9.74, 7.282, 8.843], [9.708, 6.062, 9.933], [7.159, 9.214, 9.931], [4.563, 2.6, 8.142], [9.844, 7.367, 12.707], [2.32, 7.942, 11.337], [7.294, 5.01, 10.487], [5.439, 8.671, 7.636], [10.404, 3.07, 15.681], [3.94, 5.146, 5.114], [1.858, 6.798, 5.524], [5.076, 6.413, 9.784], [4.308, 0.776, 5.813], [5.834, 5.586, 11.003], [8.73, 8.322, 11.944], [6.03, 9.64, 8.787], [7.02, 7.79, 5.73], [4.176, 1.11, 11.79], [3.979, 2.721, 9.616], [7.302, 1.797, 8.199], [9.718, 8.724, 9.58], [4.41, 7.724, 5.368], [0.564, 7.515, 6.2], [8.634, 9.31, 10.665], [9.622, 7.086, 5.572], [4.414, 2.258, 5.064], [3.404, 3.875, 10.61], [10.299, 8.483, 16.635], [1.221, 1.483, 8.686], [6.127, 2.892, 8.239], [3.434, 6.524, 5.85], [4.765, 4.384, 11.399], [3.928, 3.719, 7.187], [5.436, 10.142, 5.456], [4.317, 1.161, 7.405], [8.194, 6.815, 6.324], [3.628, 3.622, 5.598], [8.135, 2.38, 6.915], [0.806, 7.758, 12.045], [0.884, 2.815, 6.182], [3.536, 6.479, 7.46], [10.208, 1.589, 9.163], [1.424, 10.497, 6.261], [8.848, 4.271, 8.428], [2.868, 0.084, 5.525], [5.616, 8.594, 6.019], [9.416, 3.376, 10.898], [0.703, 9.109, 5.943], [6.138, 6.116, 12.512], [2.333, 3.633, 11.759], [4.7, 10.173, 9.634], [10.112, 3.799, 6.094], [2.883, 5.002, 9.57], [3.53, 6.41, 9.105], [1.507, 2.741, 7.698], [3.338, 7.008, 12.117], [9.092, 0.345, 11.163], [3.467, 0.26, 10.634], [2.538, 7.538, 9.736], [6.851, 8.572, 15.488], [6.572, 8.812, 20.087], [10.113, 0.764, 22.406], [8.365, 10.148, 22.119], [10.124, 1.506, 20.13], [6.613, 9.826, 23.931], [8.364, 7.424, 21.927], [8.36, 2.174, 21.92], [10.189, 5.211, 18.382], [3.199, 3.512, 20.12], [8.679, 3.937, 18.782], [4.862, 8.678, 23.508], [1.85, 5.793, 14.217], [9.81, 9.006, 19.81], [1.362, 8.68, 23.512], [1.361, 4.901, 22.122], [6.586, 1.006, 20.318], [4.862, 10.148, 22.117], [8.362, 3.425, 23.506], [1.098, 3.958, 19.021], [8.363, 4.899, 22.12], [9.614, 5.736, 12.542], [6.595, 10.228, 18.65], [3.113, 2.133, 23.876], [3.117, 7.384, 23.884], [6.47, 3.507, 19.813], [6.612, 6.013, 22.411], [8.498, 6.495, 18.016], [8.402, 7.589, 16.075], [2.704, 5.012, 16.741], [4.86, 4.9, 22.12], [6.609, 7.385, 23.879], [6.611, 2.133, 23.874], [3.15, 6.371, 20.318], [10.274, 4.456, 16.548], [4.858, 7.425, 21.924], [2.534, 1.847, 17.753], [4.86, 2.174, 21.92], [10.109, 2.132, 23.879], [1.362, 10.149, 22.119], [3.112, 0.764, 22.405], [1.359, 7.427, 21.93], [8.024, 8.948, 17.889], [8.241, 2.304, 19.813], [8.364, 8.677, 23.51], [3.019, 5.042, 18.776], [3.111, 9.826, 23.932], [1.359, 2.176, 21.922], [4.861, 3.425, 23.506], [10.114, 9.824, 23.935], [10.11, 7.382, 23.888], [8.313, 7.661, 19.74], [10.112, 6.015, 22.414], [1.569, 2.086, 19.678], [1.36, 3.427, 23.508], [6.614, 0.762, 22.404], [3.111, 6.015, 22.413], [3.133, 3.195, 16.241], [8.068, 1.08, 18.233], [3.207, 0.97, 20.268], [1.308, 10.362, 18.793], [4.904, 8.954, 15.743], [4.89, 7.61, 19.777], [4.805, 2.368, 19.726], [6.611, 4.573, 23.934], [6.664, 6.274, 20.157], [1.381, 6.562, 18.204], [5.145, 8.997, 17.83], [3.32, 8.893, 19.65], [10.111, 4.572, 23.936], [3.272, 10.338, 18.157], [3.11, 4.573, 23.936], [0.823, 4.33, 13.117], [6.588, 4.972, 18.171], [1.457, 2.986, 15.116], [4.845, 0.218, 14.923], [4.762, 6.245, 18.316], [9.499, 7.505, 14.311], [9.601, 3.431, 14.296], [4.014, 7.298, 15.111], [7.438, 5.727, 15.759], [1.909, 7.116, 15.954], [4.604, 3.688, 17.959], [5.019, 0.984, 18.232], [5.114, 1.803, 13.507], [10.077, 1.675, 16.429], [4.01, 5.736, 13.611], [2.86, 9.218, 16.584], [4.237, 3.48, 14.647], [6.86, 3.17, 13.424], [10.002, 6.338, 20.228], [7.793, 4.837, 13.773], [1.246, 8.122, 19.807], [9.918, 10.342, 17.631]]}, "structure_after_r2SCAN": {"cell_angstrom": [10.5, 10.5, 29.0], "elements": "O Si O O O O Si O O O Si O O Si O O Si Si Si O O Si O O O Si Si O Si O O O Si O O Si Si O O Si O Si O Si O O O O Si Si O O Si O O Si O O Si O O O O O O O Si O O O Si O O O Hf O O O O O Hf O O Hf O O Hf O O O Hf O O O Hf O O O Hf O Hf O O O O O O O O O O O Hf O O Hf Hf Hf O O Hf O O Hf Hf Hf Hf Hf Hf Hf O O O Hf Hf Hf O O O O O O Hf O Y Ce O O O O O O O Y O O Y O Y O O O O Ce Ce Ce", "tags": "0100100010110011011101001011001101001001100010000001001000010111011011111122122211121122122121122121112221121222221121222221212221111111211112121111111111111111111111", "positions_angstrom": [[7.891, 5.193, 6.203], [9.2, 1.825, 10.367], [6.822, 0.282, 7.933], [1.609, 0.13, 7.883], [2.18, 1.16, 9.977], [0.536, 1.276, 5.762], [8.693, 3.921, 6.867], [8.406, 7.182, 7.904], [2.766, 9.585, 11.359], [0.491, 7.145, 7.797], [8.844, 4.704, 9.967], [7.748, 1.922, 9.728], [2.058, 3.404, 5.253], [9.74, 7.282, 8.843], [9.757, 6.063, 9.932], [7.155, 9.232, 9.939], [4.563, 2.6, 8.142], [9.978, 7.569, 12.628], [2.404, 8.031, 11.184], [7.357, 5.045, 10.484], [5.439, 8.671, 7.636], [10.743, 3.822, 15.663], [3.94, 5.146, 5.114], [1.858, 6.798, 5.524], [5.142, 6.422, 9.716], [4.308, 0.776, 5.813], [5.89, 5.616, 10.945], [8.763, 8.416, 11.928], [6.03, 9.64, 8.787], [7.02, 7.79, 5.73], [4.254, 1.194, 11.717], [3.949, 2.755, 9.592], [7.302, 1.797, 8.199], [9.706, 8.745, 9.547], [4.41, 7.724, 5.368], [0.564, 7.515, 6.2], [8.641, 9.365, 10.625], [9.622, 7.086, 5.572], [4.414, 2.258, 5.064], [3.461, 3.927, 10.599], [10.502, 9.168, 16.372], [1.221, 1.483, 8.686], [6.127, 2.892, 8.239], [3.434, 6.524, 5.85], [4.884, 4.361, 11.336], [3.928, 3.719, 7.187], [5.436, 10.142, 5.456], [4.317, 1.161, 7.405], [8.194, 6.815, 6.324], [3.628, 3.622, 5.598], [8.135, 2.38, 6.915], [0.875, 7.848, 11.825], [0.884, 2.815, 6.182], [3.536, 6.479, 7.46], [10.203, 1.598, 9.144], [1.424, 10.497, 6.261], [8.848, 4.271, 8.428], [2.868, 0.084, 5.525], [5.616, 8.594, 6.019], [9.46, 3.411, 10.886], [0.703, 9.109, 5.943], [6.196, 6.222, 12.429], [2.436, 3.646, 11.778], [4.71, 10.199, 9.612], [10.112, 3.799, 6.094], [2.906, 5.093, 9.628], [3.579, 6.462, 9.08], [1.507, 2.741, 7.698], [3.423, 7.02, 11.863], [9.109, 0.385, 11.148], [3.507, 0.326, 10.605], [2.618, 7.678, 9.587], [6.968, 8.992, 15.246], [6.858, 9.58, 19.801], [10.398, 1.57, 22.077], [8.65, 10.954, 21.79], [10.39, 2.22, 19.837], [6.898, 10.632, 23.602], [8.649, 8.23, 21.598], [8.646, 2.98, 21.59], [10.468, 5.944, 18.16], [3.489, 4.289, 19.78], [8.975, 4.641, 18.436], [5.147, 9.484, 23.179], [1.955, 6.229, 13.982], [10.085, 9.753, 19.449], [1.647, 9.486, 23.182], [1.646, 5.707, 21.792], [6.864, 1.763, 19.987], [5.147, 10.955, 21.787], [8.647, 4.231, 23.176], [1.372, 4.681, 18.718], [8.648, 5.705, 21.79], [9.65, 5.959, 12.572], [6.848, 10.961, 18.338], [3.399, 2.939, 23.546], [3.402, 8.19, 23.555], [6.768, 4.242, 19.49], [6.898, 6.819, 22.081], [8.769, 7.206, 17.748], [8.607, 8.178, 15.858], [3.044, 5.688, 16.396], [5.145, 5.706, 21.791], [6.894, 8.191, 23.55], [6.896, 2.939, 23.544], [3.429, 7.146, 19.978], [10.646, 5.355, 16.257], [5.144, 8.231, 21.595], [2.842, 2.533, 17.496], [5.145, 2.98, 21.59], [10.394, 2.938, 23.549], [1.647, 10.956, 21.79], [3.397, 1.57, 22.075], [1.644, 8.233, 21.6], [8.243, 9.642, 17.555], [8.524, 3.023, 19.478], [8.649, 9.483, 23.181], [3.311, 5.803, 18.443], [3.396, 10.632, 23.602], [1.644, 2.983, 21.592], [5.146, 4.231, 23.176], [10.399, 10.63, 23.606], [10.395, 8.188, 23.558], [8.572, 8.427, 19.44], [10.397, 6.821, 22.084], [1.822, 2.818, 19.354], [1.646, 4.233, 23.178], [6.899, 1.568, 22.074], [3.396, 6.821, 22.083], [3.487, 3.837, 16.038], [8.326, 1.779, 17.907], [3.487, 1.743, 19.95], [1.579, 11.075, 18.524], [5.02, 9.512, 15.523], [5.174, 8.365, 19.447], [5.08, 3.115, 19.408], [6.896, 5.379, 23.604], [6.938, 7.04, 19.824], [1.668, 7.256, 17.902], [5.388, 9.675, 17.589], [3.607, 9.67, 19.432], [10.397, 5.378, 23.606], [3.549, 11.052, 17.885], [3.395, 5.379, 23.606], [0.993, 4.663, 12.984], [6.879, 5.688, 17.856], [1.738, 3.609, 14.99], [5.002, 0.814, 14.809], [5.042, 6.979, 17.984], [9.884, 7.909, 14.226], [9.789, 3.849, 14.338], [4.001, 7.995, 14.775], [7.609, 6.214, 15.657], [1.886, 7.695, 15.594], [4.907, 4.388, 17.642], [5.298, 1.706, 17.916], [5.19, 2.264, 13.23], [10.524, 2.598, 16.678], [4.157, 6.214, 13.613], [3.042, 9.818, 16.438], [4.59, 4.045, 14.438], [7.148, 3.288, 13.253], [10.287, 7.111, 19.919], [7.884, 5.026, 13.706], [1.569, 8.864, 19.468], [10.183, 11.03, 17.39]]}, "run_times": ["melt and quench of 2 cells with the learned potential PET-MAD, 64 runs (166 atoms): 2,122 to 6,489 s each on 4 vCPUs (AMD EPYC, Intel Xeon).", "r²SCAN relaxation, 128 runs (166 atoms): 437 to 18,633 s each on 16 vCPUs (AMD EPYC, Intel Xeon).", "HSE06 single point, 4 runs (166 atoms): 492 to 839 s each on 16 vCPUs (AMD EPYC)."]}